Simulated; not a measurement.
{"formula": "Sr2AgAl7", "space_group": "P-4m2", "property": "electric field gradients and quadrupole couplings", "method": {"name": "r²SCAN", "program": "dft", "known_error": "In our tests on 74 crystals, 83 quadrupole couplings of various elements lay typically 10% from the measured ones, and within 25% four times in five, though small ones can be far off."}, "notes": ["The gradients are for atoms at rest. Vzz is the tensor's principal value of largest size. A coupling is the size of eQVzz/h, for the isotope's tabulated quadrupole moment Q (Stone, IAEA, INDC(NDS)-0833, 2021). A site's number counts its element's sites in the structure's order."], "caution": "Some of these results are doubtful; see the notes after them.", "structure": {"cell": {"a": 4.389, "c": 11.43}, "sites": [["Sr", "2g", 0, 0.5, 0.2485], ["Ag", "1a", 0, 0, 0], ["Al", "1b", 0.5, 0.5, 0], ["Al", "1c", 0.5, 0.5, 0.5], ["Al", "1d", 0, 0, 0.5], ["Al", "2g", 0, 0.5, 0.6373], ["Al", "2g", 0, 0.5, 0.8685]], "relaxed_in": "r²SCAN", "starting_structure": "a calculated one from the Alexandria database"}, "values": {"sites": {"Sr": {"Vzz_1e21_V_per_m2": 1.65, "asymmetry": 0.81, "isotope": "87Sr", "quadrupole_coupling_size_MHz": 12.2, "highest_NQR_line_MHz": 1.92}, "Ag": {"Vzz_1e21_V_per_m2": -4.19, "asymmetry": 0.0}, "Al1": {"Vzz_1e21_V_per_m2": -1.63, "asymmetry": 0.0, "Vzz_axis": "along c", "isotope": "27Al", "quadrupole_coupling_size_MHz": 5.78, "highest_NQR_line_MHz": 1.73}, "Al2": {"Vzz_1e21_V_per_m2": -1.8, "asymmetry": 0.0, "Vzz_axis": "along c", "isotope": "27Al", "quadrupole_coupling_size_MHz": 6.39, "highest_NQR_line_MHz": 1.92}, "Al3": {"Vzz_1e21_V_per_m2": -1.94, "asymmetry": 0.0, "Vzz_axis": "along c", "isotope": "27Al", "quadrupole_coupling_size_MHz": 6.89, "highest_NQR_line_MHz": 2.07}, "Al4": {"Vzz_1e21_V_per_m2": -1.09, "asymmetry": 0.13, "Vzz_axis": "along c (towards a neighbouring Al)", "isotope": "27Al", "quadrupole_coupling_size_MHz": 3.87, "highest_NQR_line_MHz": 1.16}, "Al5": {"Vzz_1e21_V_per_m2": 0.51, "asymmetry": 0.54, "Vzz_axis": "at right angles to c", "isotope": "27Al", "quadrupole_coupling_size_MHz": 1.8, "highest_NQR_line_MHz": 0.513}}}, "ground_state": {"method": "r²SCAN", "program": "dft", "energy_above_hull_meV_per_atom": 19, "magnetic_order": "none"}, "notes_on_the_results": {"notes": ["At Al5, a coarser mesh of k-points changes the gradient by 5%.", "By Löwdin's projections, Al1's p orbital along the axis of Vzz holds 0.82 electrons, and the two across it 0.75 each on average; Al2's p orbital along the axis of Vzz holds 0.80 electrons, and the two across it 0.65 each on average; Al3's p orbital along the axis of Vzz holds 0.80 electrons, and the two across it 0.65 each on average. These counts move charge from anions to cations, so they compare only between sites with like neighbours, and to about 0.03 electron. In our tests an imbalance of under 0.2 electron followed the gradient poorly.", "At Sr and Ag, a coarser mesh of k-points may change the gradient by up to a quarter, or by 0.04 × 10²¹ V/m² where it is small.", "Where the asymmetry is near 1, Vzz's sign and axis say little.", "The remaining notes are on the crystal's structure and ground state.", "The crystal lies 19 meV per atom above another structure of this formula, one built by analogy with a form of La₂CuAl₇, in space group P4mm."]}, "run_times": {"this_property": ["r²SCAN single point with electric field gradients (10 atoms, 1,690 k-points): 13 s on 16 vCPUs (AMD EPYC).", "r²SCAN single point with electric field gradients (10 atoms, 800 k-points): 26 s on 4 vCPUs (AMD EPYC).", "r²SCAN single point (10 atoms, 384 k-points): 24 s on 4 vCPUs (AMD EPYC).", "Together these used 6.8 vCPU-minutes."]}}